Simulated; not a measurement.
{"series": "Core levels after adsorption of Hhfac on monoclinic ZrO₂(-111)", "what_changes": "how the surface is ended", "about": "These values are gathered from the members' own records, and the series may have further members that aren't given here. A pair of members is compared in the methods that have both. The methods disagree on it if two put it in opposite orders, each by more than any stated margin, and it's otherwise too close to tell if one is within that margin. Signs are counted likewise. A percentage is null where the mean size is within the margin. Agreement between methods doesn't show that they're right.", "quantities": [{"quantity": "F 1s binding energy from the clean face's vacuum level, in eV", "methods_and_checks": ["Plane-wave PAW DFT in VASP 6.6.1, as the difference of total energies with and without a core hole, corrected on a surface for the hole's periodic images. Each functional takes the same structure, which r²SCAN+rVV10 in our DFT code relaxed, mostly from a learned potential's proposal. Each element's binding energies are tied to one measured line, so the functionals' agreement on their size shows little, and it's their changes between members that test them. The runs have a frozen core, and on our test molecules r²SCAN's 2p shifts of Al, Si, P and S were on average 6 to 7% larger than all-electron PySCF's, by up to 0.6 eV, and some metals' were off by as large a share or more. A small shift whose initial- and final-state parts nearly cancel can be off by a larger one. A member with unlike atoms of an element gives the sort that its note names. Unless the quantity names an element, that atom can be of another element from one member to the next, as the one that binds comes first. Outside metals each face has its own zero, its vacuum level, so a change of binding energy between faces includes that of their potentials, and spectra wouldn't show it as it stands. Members can differ in their site and coverage, and their own records have the known errors."], "members": [{"member": "bare monoclinic ZrO₂(-111)", "note": "1s of F in Hhfac, bonded to C, and to Zr of the surface; its sort is unchecked against measurements", "r²SCAN": 692.76, "HSE06": 692.78, "PBEsol": 692.67}, {"member": "hydroxylated monoclinic ZrO₂(-111), with 4.5 bridging OH per nm²", "note": "1s of F in Hhfac, bonded to C; its sort is unchecked against measurements", "r²SCAN": 692.82, "HSE06": 692.85, "PBEsol": 692.76}], "agreement": {"margin": 0.1, "all methods": {"on_each_member's_sign": {"agree": 2, "disagree": 0}, "on_each_pair's_order": {"agree": 0, "disagree": 0, "too_close_to_tell": 1}}, "HSE06 against r²SCAN": {"on_each_member's_sign": {"agree": 2, "disagree": 0}, "on_each_pair's_order": {"agree": 0, "disagree": 0, "too_close_to_tell": 1}, "mean_difference": 0.025, "mean_absolute_difference_as_percent_of_the_mean_size": 0.0, "mean_absolute_difference_in_changes_between_members_as_percent_of_their_mean_size": null}, "PBEsol against r²SCAN": {"on_each_member's_sign": {"agree": 2, "disagree": 0}, "on_each_pair's_order": {"agree": 0, "disagree": 0, "too_close_to_tell": 1}, "mean_difference": -0.075, "mean_absolute_difference_as_percent_of_the_mean_size": 0.0, "mean_absolute_difference_in_changes_between_members_as_percent_of_their_mean_size": null}}}, {"quantity": "shift from free Hhfac's F bonded to C, in eV", "methods_and_checks": ["Plane-wave PAW DFT in VASP 6.6.1, as the difference of total energies with and without a core hole, corrected on a surface for the hole's periodic images. Each functional takes the same structure, which r²SCAN+rVV10 in our DFT code relaxed, mostly from a learned potential's proposal. Each element's binding energies are tied to one measured line, so the functionals' agreement on their size shows little, and it's their changes between members that test them. The runs have a frozen core, and on our test molecules r²SCAN's 2p shifts of Al, Si, P and S were on average 6 to 7% larger than all-electron PySCF's, by up to 0.6 eV, and some metals' were off by as large a share or more. A small shift whose initial- and final-state parts nearly cancel can be off by a larger one. A member with unlike atoms of an element gives the sort that its note names. Unless the quantity names an element, that atom can be of another element from one member to the next, as the one that binds comes first. Outside metals each face has its own zero, its vacuum level, so a change of binding energy between faces includes that of their potentials, and spectra wouldn't show it as it stands. Members can differ in their site and coverage, and their own records have the known errors."], "members": [{"member": "bare monoclinic ZrO₂(-111)", "note": "1s of F in Hhfac, bonded to C, and to Zr of the surface; counted from free Hhfac's F bonded to C (the one at 694.42 eV in r²SCAN, 1.35 Å from its heavy neighbour); its sort is unchecked against measurements", "r²SCAN": -1.66, "HSE06": -1.7, "PBEsol": -1.7}, {"member": "hydroxylated monoclinic ZrO₂(-111), with 4.5 bridging OH per nm²", "note": "1s of F in Hhfac, bonded to C; counted from free Hhfac's F bonded to C (the mean of 6 such atoms, at 694.49 eV in r²SCAN, which lie from 694.41 to 694.63); its sort is unchecked against measurements", "r²SCAN": -1.67, "HSE06": -1.68, "PBEsol": -1.69}], "agreement": {"margin": 0.1, "all methods": {"on_each_member's_sign": {"agree": 2, "disagree": 0}, "on_each_pair's_order": {"agree": 0, "disagree": 0, "too_close_to_tell": 1}}, "HSE06 against r²SCAN": {"on_each_member's_sign": {"agree": 2, "disagree": 0}, "on_each_pair's_order": {"agree": 0, "disagree": 0, "too_close_to_tell": 1}, "mean_difference": -0.025, "mean_absolute_difference_as_percent_of_the_mean_size": 1.5, "mean_absolute_difference_in_changes_between_members_as_percent_of_their_mean_size": null}, "PBEsol against r²SCAN": {"on_each_member's_sign": {"agree": 2, "disagree": 0}, "on_each_pair's_order": {"agree": 0, "disagree": 0, "too_close_to_tell": 1}, "mean_difference": -0.03, "mean_absolute_difference_as_percent_of_the_mean_size": 1.8, "mean_absolute_difference_in_changes_between_members_as_percent_of_their_mean_size": null}}}, {"quantity": "O 1s binding energy from the clean face's vacuum level, in eV", "methods_and_checks": ["Plane-wave PAW DFT in VASP 6.6.1, as the difference of total energies with and without a core hole, corrected on a surface for the hole's periodic images. Each functional takes the same structure, which r²SCAN+rVV10 in our DFT code relaxed, mostly from a learned potential's proposal. Each element's binding energies are tied to one measured line, so the functionals' agreement on their size shows little, and it's their changes between members that test them. The runs have a frozen core, and on our test molecules r²SCAN's 2p shifts of Al, Si, P and S were on average 6 to 7% larger than all-electron PySCF's, by up to 0.6 eV, and some metals' were off by as large a share or more. A small shift whose initial- and final-state parts nearly cancel can be off by a larger one. A member with unlike atoms of an element gives the sort that its note names. Unless the quantity names an element, that atom can be of another element from one member to the next, as the one that binds comes first. Outside metals each face has its own zero, its vacuum level, so a change of binding energy between faces includes that of their potentials, and spectra wouldn't show it as it stands. Members can differ in their site and coverage, and their own records have the known errors."], "members": [{"member": "bare monoclinic ZrO₂(-111)", "note": "1s of O in Hhfac, bonded to C, and to Zr of the surface; its sort is unchecked against measurements", "r²SCAN": 536.48, "HSE06": 536.42, "PBEsol": 536.56}, {"member": "hydroxylated monoclinic ZrO₂(-111), with 4.5 bridging OH per nm²", "note": "1s of O in Hhfac, bonded to C, and to Zr of the surface; its sort is unchecked against measurements", "r²SCAN": 536.27, "HSE06": 536.26, "PBEsol": 536.34}], "agreement": {"margin": 0.1, "all methods": {"on_each_member's_sign": {"agree": 2, "disagree": 0}, "on_each_pair's_order": {"agree": 1, "disagree": 0}}, "HSE06 against r²SCAN": {"on_each_member's_sign": {"agree": 2, "disagree": 0}, "on_each_pair's_order": {"agree": 1, "disagree": 0}, "mean_difference": -0.035, "mean_absolute_difference_as_percent_of_the_mean_size": 0.0, "mean_absolute_difference_in_changes_between_members_as_percent_of_their_mean_size": 23.8}, "PBEsol against r²SCAN": {"on_each_member's_sign": {"agree": 2, "disagree": 0}, "on_each_pair's_order": {"agree": 1, "disagree": 0}, "mean_difference": 0.075, "mean_absolute_difference_as_percent_of_the_mean_size": 0.0, "mean_absolute_difference_in_changes_between_members_as_percent_of_their_mean_size": 4.8}}}, {"quantity": "shift from free Hhfac's O bonded to C, in eV", "methods_and_checks": ["Plane-wave PAW DFT in VASP 6.6.1, as the difference of total energies with and without a core hole, corrected on a surface for the hole's periodic images. Each functional takes the same structure, which r²SCAN+rVV10 in our DFT code relaxed, mostly from a learned potential's proposal. Each element's binding energies are tied to one measured line, so the functionals' agreement on their size shows little, and it's their changes between members that test them. The runs have a frozen core, and on our test molecules r²SCAN's 2p shifts of Al, Si, P and S were on average 6 to 7% larger than all-electron PySCF's, by up to 0.6 eV, and some metals' were off by as large a share or more. A small shift whose initial- and final-state parts nearly cancel can be off by a larger one. A member with unlike atoms of an element gives the sort that its note names. Unless the quantity names an element, that atom can be of another element from one member to the next, as the one that binds comes first. Outside metals each face has its own zero, its vacuum level, so a change of binding energy between faces includes that of their potentials, and spectra wouldn't show it as it stands. Members can differ in their site and coverage, and their own records have the known errors."], "members": [{"member": "bare monoclinic ZrO₂(-111)", "note": "1s of O in Hhfac, bonded to C, and to Zr of the surface; counted from free Hhfac's O bonded to C; its sort is unchecked against measurements", "r²SCAN": -2.42, "HSE06": -2.49, "PBEsol": -2.38}, {"member": "hydroxylated monoclinic ZrO₂(-111), with 4.5 bridging OH per nm²", "note": "1s of O in Hhfac, bonded to C, and to Zr of the surface; counted from free Hhfac's O bonded to C; its sort is unchecked against measurements", "HSE06": -2.65, "PBEsol": -2.61}]}, {"quantity": "C 1s binding energy from the clean face's vacuum level, in eV", "methods_and_checks": ["Plane-wave PAW DFT in VASP 6.6.1, as the difference of total energies with and without a core hole, corrected on a surface for the hole's periodic images. Each functional takes the same structure, which r²SCAN+rVV10 in our DFT code relaxed, mostly from a learned potential's proposal. Each element's binding energies are tied to one measured line, so the functionals' agreement on their size shows little, and it's their changes between members that test them. The runs have a frozen core, and on our test molecules r²SCAN's 2p shifts of Al, Si, P and S were on average 6 to 7% larger than all-electron PySCF's, by up to 0.6 eV, and some metals' were off by as large a share or more. A small shift whose initial- and final-state parts nearly cancel can be off by a larger one. A member with unlike atoms of an element gives the sort that its note names. Unless the quantity names an element, that atom can be of another element from one member to the next, as the one that binds comes first. Outside metals each face has its own zero, its vacuum level, so a change of binding energy between faces includes that of their potentials, and spectra wouldn't show it as it stands. Members can differ in their site and coverage, and their own records have the known errors."], "members": [{"member": "bare monoclinic ZrO₂(-111)", "note": "1s of C in Hhfac, bonded to O and 2 C, and to O of the surface; its sort is unchecked against measurements", "r²SCAN": 293.77, "HSE06": 293.97, "PBEsol": 293.7}, {"member": "hydroxylated monoclinic ZrO₂(-111), with 4.5 bridging OH per nm²", "note": "1s of C in Hhfac, bonded to O and 2 C, and to O of the surface; its sort is unchecked against measurements", "r²SCAN": 293.47, "HSE06": 293.69, "PBEsol": 293.37}], "agreement": {"margin": 0.1, "all methods": {"on_each_member's_sign": {"agree": 2, "disagree": 0}, "on_each_pair's_order": {"agree": 1, "disagree": 0}}, "HSE06 against r²SCAN": {"on_each_member's_sign": {"agree": 2, "disagree": 0}, "on_each_pair's_order": {"agree": 1, "disagree": 0}, "mean_difference": 0.21, "mean_absolute_difference_as_percent_of_the_mean_size": 0.1, "mean_absolute_difference_in_changes_between_members_as_percent_of_their_mean_size": 6.7}, "PBEsol against r²SCAN": {"on_each_member's_sign": {"agree": 2, "disagree": 0}, "on_each_pair's_order": {"agree": 1, "disagree": 0}, "mean_difference": -0.085, "mean_absolute_difference_as_percent_of_the_mean_size": 0.0, "mean_absolute_difference_in_changes_between_members_as_percent_of_their_mean_size": 10.0}}}, {"quantity": "shift from free Hhfac's C bonded to O and 2 C, in eV", "methods_and_checks": ["Plane-wave PAW DFT in VASP 6.6.1, as the difference of total energies with and without a core hole, corrected on a surface for the hole's periodic images. Each functional takes the same structure, which r²SCAN+rVV10 in our DFT code relaxed, mostly from a learned potential's proposal. Each element's binding energies are tied to one measured line, so the functionals' agreement on their size shows little, and it's their changes between members that test them. The runs have a frozen core, and on our test molecules r²SCAN's 2p shifts of Al, Si, P and S were on average 6 to 7% larger than all-electron PySCF's, by up to 0.6 eV, and some metals' were off by as large a share or more. A small shift whose initial- and final-state parts nearly cancel can be off by a larger one. A member with unlike atoms of an element gives the sort that its note names. Unless the quantity names an element, that atom can be of another element from one member to the next, as the one that binds comes first. Outside metals each face has its own zero, its vacuum level, so a change of binding energy between faces includes that of their potentials, and spectra wouldn't show it as it stands. Members can differ in their site and coverage, and their own records have the known errors."], "members": [{"member": "bare monoclinic ZrO₂(-111)", "note": "1s of C in Hhfac, bonded to O and 2 C, and to O of the surface; counted from free Hhfac's C bonded to O and 2 C (the one at 294.33 eV in r²SCAN, 1.31, 1.36 and 1.52 Å from its heavy neighbours); its sort is unchecked against measurements", "r²SCAN": -0.56, "HSE06": -0.52, "PBEsol": -0.57}, {"member": "hydroxylated monoclinic ZrO₂(-111), with 4.5 bridging OH per nm²", "note": "1s of C in Hhfac, bonded to O and 2 C, and to O of the surface; counted from free Hhfac's C bonded to O and 2 C (the one at 294.47 eV in r²SCAN, 1.23, 1.43 and 1.54 Å from its heavy neighbours); its sort is unchecked against measurements", "r²SCAN": -1.0, "HSE06": -1.04, "PBEsol": -0.99}], "agreement": {"margin": 0.1, "all methods": {"on_each_member's_sign": {"agree": 2, "disagree": 0}, "on_each_pair's_order": {"agree": 1, "disagree": 0}}, "HSE06 against r²SCAN": {"on_each_member's_sign": {"agree": 2, "disagree": 0}, "on_each_pair's_order": {"agree": 1, "disagree": 0}, "mean_difference": 0.0, "mean_absolute_difference_as_percent_of_the_mean_size": 5.1, "mean_absolute_difference_in_changes_between_members_as_percent_of_their_mean_size": 18.2}, "PBEsol against r²SCAN": {"on_each_member's_sign": {"agree": 2, "disagree": 0}, "on_each_pair's_order": {"agree": 1, "disagree": 0}, "mean_difference": 0.0, "mean_absolute_difference_as_percent_of_the_mean_size": 1.3, "mean_absolute_difference_in_changes_between_members_as_percent_of_their_mean_size": 4.5}}}, {"quantity": "shift from free Hhfac's O bonded to H and C, in eV", "methods_and_checks": ["Plane-wave PAW DFT in VASP 6.6.1, as the difference of total energies with and without a core hole, corrected on a surface for the hole's periodic images. Each functional takes the same structure, which r²SCAN+rVV10 in our DFT code relaxed, mostly from a learned potential's proposal. Each element's binding energies are tied to one measured line, so the functionals' agreement on their size shows little, and it's their changes between members that test them. The runs have a frozen core, and on our test molecules r²SCAN's 2p shifts of Al, Si, P and S were on average 6 to 7% larger than all-electron PySCF's, by up to 0.6 eV, and some metals' were off by as large a share or more. A small shift whose initial- and final-state parts nearly cancel can be off by a larger one. A member with unlike atoms of an element gives the sort that its note names. Unless the quantity names an element, that atom can be of another element from one member to the next, as the one that binds comes first. Outside metals each face has its own zero, its vacuum level, so a change of binding energy between faces includes that of their potentials, and spectra wouldn't show it as it stands. Members can differ in their site and coverage, and their own records have the known errors."], "members": [{"member": "bare monoclinic ZrO₂(-111)", "note": "1s of O in Hhfac, bonded to H and C, and to Zr of the surface; counted from free Hhfac's O bonded to H and C; its sort is unchecked against measurements", "r²SCAN": -2.06, "HSE06": -1.98, "PBEsol": -2.04}, {"member": "hydroxylated monoclinic ZrO₂(-111), with 4.5 bridging OH per nm²", "note": "1s of O in Hhfac, bonded to H and C, and to Zr of the surface; counted from free Hhfac's O bonded to H and C; its sort is unchecked against measurements", "r²SCAN": -2.33, "HSE06": -2.34, "PBEsol": -2.36}], "agreement": {"margin": 0.1, "all methods": {"on_each_member's_sign": {"agree": 2, "disagree": 0}, "on_each_pair's_order": {"agree": 1, "disagree": 0}}, "HSE06 against r²SCAN": {"on_each_member's_sign": {"agree": 2, "disagree": 0}, "on_each_pair's_order": {"agree": 1, "disagree": 0}, "mean_difference": 0.035, "mean_absolute_difference_as_percent_of_the_mean_size": 2.1, "mean_absolute_difference_in_changes_between_members_as_percent_of_their_mean_size": 33.3}, "PBEsol against r²SCAN": {"on_each_member's_sign": {"agree": 2, "disagree": 0}, "on_each_pair's_order": {"agree": 1, "disagree": 0}, "mean_difference": -0.005, "mean_absolute_difference_as_percent_of_the_mean_size": 1.1, "mean_absolute_difference_in_changes_between_members_as_percent_of_their_mean_size": 18.5}}}, {"quantity": "shift from free Hhfac's C bonded to 3 F and C, in eV", "methods_and_checks": ["Plane-wave PAW DFT in VASP 6.6.1, as the difference of total energies with and without a core hole, corrected on a surface for the hole's periodic images. Each functional takes the same structure, which r²SCAN+rVV10 in our DFT code relaxed, mostly from a learned potential's proposal. Each element's binding energies are tied to one measured line, so the functionals' agreement on their size shows little, and it's their changes between members that test them. The runs have a frozen core, and on our test molecules r²SCAN's 2p shifts of Al, Si, P and S were on average 6 to 7% larger than all-electron PySCF's, by up to 0.6 eV, and some metals' were off by as large a share or more. A small shift whose initial- and final-state parts nearly cancel can be off by a larger one. A member with unlike atoms of an element gives the sort that its note names. Unless the quantity names an element, that atom can be of another element from one member to the next, as the one that binds comes first. Outside metals each face has its own zero, its vacuum level, so a change of binding energy between faces includes that of their potentials, and spectra wouldn't show it as it stands. Members can differ in their site and coverage, and their own records have the known errors."], "members": [{"member": "bare monoclinic ZrO₂(-111)", "note": "1s of C in Hhfac, bonded to 3 F and C; counted from free Hhfac's C bonded to 3 F and C (the one at 299.11 eV in r²SCAN, 1.34, 1.34, 1.34 and 1.52 Å from its heavy neighbours); its sort is unchecked against measurements. Of its like atoms that share a line, only the one with the hole gives the shift. They differ in the gas, so a step to another member can include a change of atom.", "r²SCAN": -1.83, "HSE06": -1.81, "PBEsol": -1.8}, {"member": "hydroxylated monoclinic ZrO₂(-111), with 4.5 bridging OH per nm²", "note": "1s of C in Hhfac, bonded to 3 F and C; counted from free Hhfac's C bonded to 3 F and C (the one at 298.76 eV in r²SCAN, 1.32, 1.34, 1.35 and 1.54 Å from its heavy neighbours); its sort is unchecked against measurements. Of its like atoms that share a line, only the one with the hole gives the shift. They differ in the gas, so a step to another member can include a change of atom.", "r²SCAN": -1.9, "HSE06": -1.92, "PBEsol": -1.9}], "agreement": {"margin": 0.1, "all methods": {"on_each_member's_sign": {"agree": 2, "disagree": 0}, "on_each_pair's_order": {"agree": 0, "disagree": 0, "too_close_to_tell": 1}}, "HSE06 against r²SCAN": {"on_each_member's_sign": {"agree": 2, "disagree": 0}, "on_each_pair's_order": {"agree": 0, "disagree": 0, "too_close_to_tell": 1}, "mean_difference": 0.0, "mean_absolute_difference_as_percent_of_the_mean_size": 1.1, "mean_absolute_difference_in_changes_between_members_as_percent_of_their_mean_size": null}, "PBEsol against r²SCAN": {"on_each_member's_sign": {"agree": 2, "disagree": 0}, "on_each_pair's_order": {"agree": 0, "disagree": 0, "too_close_to_tell": 1}, "mean_difference": 0.015, "mean_absolute_difference_as_percent_of_the_mean_size": 0.8, "mean_absolute_difference_in_changes_between_members_as_percent_of_their_mean_size": null}}}, {"quantity": "shift from free Hhfac's C bonded to H and 2 C, in eV", "methods_and_checks": ["Plane-wave PAW DFT in VASP 6.6.1, as the difference of total energies with and without a core hole, corrected on a surface for the hole's periodic images. Each functional takes the same structure, which r²SCAN+rVV10 in our DFT code relaxed, mostly from a learned potential's proposal. Each element's binding energies are tied to one measured line, so the functionals' agreement on their size shows little, and it's their changes between members that test them. The runs have a frozen core, and on our test molecules r²SCAN's 2p shifts of Al, Si, P and S were on average 6 to 7% larger than all-electron PySCF's, by up to 0.6 eV, and some metals' were off by as large a share or more. A small shift whose initial- and final-state parts nearly cancel can be off by a larger one. A member with unlike atoms of an element gives the sort that its note names. Unless the quantity names an element, that atom can be of another element from one member to the next, as the one that binds comes first. Outside metals each face has its own zero, its vacuum level, so a change of binding energy between faces includes that of their potentials, and spectra wouldn't show it as it stands. Members can differ in their site and coverage, and their own records have the known errors."], "members": [{"member": "bare monoclinic ZrO₂(-111)", "note": "1s of C in Hhfac, bonded to H and 2 C; counted from free Hhfac's C bonded to H and 2 C; its sort is unchecked against measurements", "r²SCAN": -2.32, "HSE06": -2.3, "PBEsol": -2.28}, {"member": "hydroxylated monoclinic ZrO₂(-111), with 4.5 bridging OH per nm²", "note": "1s of C in Hhfac, bonded to H and 2 C; counted from free Hhfac's C bonded to H and 2 C; its sort is unchecked against measurements", "r²SCAN": -2.16, "HSE06": -2.1, "PBEsol": -2.16}], "agreement": {"margin": 0.1, "all methods": {"on_each_member's_sign": {"agree": 2, "disagree": 0}, "on_each_pair's_order": {"agree": 1, "disagree": 0}}, "HSE06 against r²SCAN": {"on_each_member's_sign": {"agree": 2, "disagree": 0}, "on_each_pair's_order": {"agree": 1, "disagree": 0}, "mean_difference": 0.04, "mean_absolute_difference_as_percent_of_the_mean_size": 1.8, "mean_absolute_difference_in_changes_between_members_as_percent_of_their_mean_size": 25.0}, "PBEsol against r²SCAN": {"on_each_member's_sign": {"agree": 2, "disagree": 0}, "on_each_pair's_order": {"agree": 1, "disagree": 0}, "mean_difference": 0.02, "mean_absolute_difference_as_percent_of_the_mean_size": 0.9, "mean_absolute_difference_in_changes_between_members_as_percent_of_their_mean_size": 25.0}}}, {"quantity": "shift from the substrate's own line, of a surface atom that the species has changed, in eV", "methods_and_checks": ["Plane-wave PAW DFT in VASP 6.6.1, as the difference of total energies with and without a core hole, corrected on a surface for the hole's periodic images. Each functional takes the same structure, which r²SCAN+rVV10 in our DFT code relaxed, mostly from a learned potential's proposal. Each element's binding energies are tied to one measured line, so the functionals' agreement on their size shows little, and it's their changes between members that test them. The runs have a frozen core, and on our test molecules r²SCAN's 2p shifts of Al, Si, P and S were on average 6 to 7% larger than all-electron PySCF's, by up to 0.6 eV, and some metals' were off by as large a share or more. A small shift whose initial- and final-state parts nearly cancel can be off by a larger one. A member with unlike atoms of an element gives the sort that its note names. Unless the quantity names an element, that atom can be of another element from one member to the next, as the one that binds comes first. Outside metals each face has its own zero, its vacuum level, so a change of binding energy between faces includes that of their potentials, and spectra wouldn't show it as it stands. Members can differ in their site and coverage, and their own records have the known errors."], "members": [{"member": "bare monoclinic ZrO₂(-111)", "note": "3d5/2 of surface Zr bonded to 6 O, and to O of the species; its sort is unchecked against measurements", "r²SCAN": 0.13, "HSE06": 0.15, "PBEsol": 0.11}, {"member": "hydroxylated monoclinic ZrO₂(-111), with 4.5 bridging OH per nm²", "note": "3d5/2 of surface Zr bonded to 6 O, and to O of the species; its sort is unchecked against measurements", "r²SCAN": -0.19, "HSE06": -0.2, "PBEsol": -0.18}], "agreement": {"margin": 0.1, "all methods": {"on_each_member's_sign": {"agree": 2, "disagree": 0}, "on_each_pair's_order": {"agree": 1, "disagree": 0}}, "HSE06 against r²SCAN": {"on_each_member's_sign": {"agree": 2, "disagree": 0}, "on_each_pair's_order": {"agree": 1, "disagree": 0}, "mean_difference": 0.005, "mean_absolute_difference_as_percent_of_the_mean_size": 9.4, "mean_absolute_difference_in_changes_between_members_as_percent_of_their_mean_size": 9.4}, "PBEsol against r²SCAN": {"on_each_member's_sign": {"agree": 2, "disagree": 0}, "on_each_pair's_order": {"agree": 1, "disagree": 0}, "mean_difference": -0.005, "mean_absolute_difference_as_percent_of_the_mean_size": 9.4, "mean_absolute_difference_in_changes_between_members_as_percent_of_their_mean_size": 9.4}}}]}